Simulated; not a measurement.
{"formula": "AuRu2O3F6", "space_group": "Cm", "property": "Mössbauer parameters", "of": {"nucleus": "99Ru"}, "method": {"name": "r²SCAN", "program": "dft", "known_error": "In our tests its isomer shifts missed 11 measured ones by 0.06 mm/s on average, of a range of 1.9."}, "notes": ["The parameters are for atoms at rest. Velocities are for the γ ray of 89.4 keV. The coupling is eQVzz, for the excited level's tabulated quadrupole moment Q of +231 mb (Stone, IAEA, INDC(NDS)-0833, 2021). A site's number counts its element's sites in the structure's order.", "The hyperfine field rests on the calculated magnetic order, leaves out its orbital and dipolar parts, which can be as large, and isn't given as a value. In our tests on two oxides, with parallel spins, it was 0.9 and 2.9 times the measured one.", "The isomer shift is against Ru metal, from the density at the nucleus by a straight line that is fitted to the measured shifts of 11 sites. Four of those are complex ions, which we calculated in salts of our own choice. We haven't compared this nucleus's calculated couplings with measured ones.", "Spin–orbit coupling is left out, which can move the gradients at and beside Au. In our tests it moved some heavy elements' by next to nothing, and Bi's in Bi₂Se₃ by over half.", "The gradients are those of the magnetic state, whose order, uneven filling of the orbitals or slight distortion can give a site a gradient or an asymmetry that the structure's symmetry forbids.", "The gradient at Ru depends on how its open d shell is filled, which spin–orbit coupling, left out here, can change. In our tests on four salts of Fe with nearly degenerate d orbitals, the splittings were mostly 1.6 to 3 times too large.", "The remaining notes are on the crystal's structure and ground state.", "The magnetic orders were compared without spin–orbit coupling, which is strong on Ru, and can change which is lowest.", "r²SCAN can choose the wrong magnetic order, or give one to a crystal that really has none."], "caution": "The crystal's structure or ground state is in some doubt; see the notes after the results.", "structure": {"cell": {"a": 9.005, "b": 5.48, "c": 7.48, "beta": 109.15}, "sites": [["Au", "2a", 0, 0, 0], ["Ru", "2a", 0.3281, 0, 0.6588], ["Ru", "2a", 0.5997, 0, 0.4031], ["O", "2a", 0.4209, 0, 0.473], ["O", "4b", 0.1919, 0.25, 0.5664], ["F", "2a", 0.2821, 0, 0.888], ["F", "2a", 0.7653, 0, 0.303], ["F", "4b", 0.4957, 0.2395, 0.7939], ["F", "4b", 0.4966, 0.2423, 0.205]], "relaxed_in": "r²SCAN", "starting_structure": "a calculated one from the Alexandria database"}, "values": {"sites": {"Ru1": {"isomer_shift_mm_per_s": 0.05, "quadrupole_coupling_mm_per_s": -0.56, "Vzz_1e21_V_per_m2": -7.29, "asymmetry": 0.17, "Vzz_axis": "towards a neighbouring O", "contact_hyperfine_field_T": null}, "Ru2": {"isomer_shift_mm_per_s": 0.0, "quadrupole_coupling_mm_per_s": -0.67, "Vzz_1e21_V_per_m2": -8.64, "asymmetry": 0.24, "Vzz_axis": "along its bonds to F and O", "contact_hyperfine_field_T": null}}, "mean_isomer_shift_mm_per_s": 0.02}, "ground_state": {"method": "r²SCAN", "program": "dft", "energy_above_hull_meV_per_atom": 56, "magnetic_order": "ferrimagnetic"}, "notes_on_the_results": {"notes": ["At Ru1 the calculation gives a contact hyperfine field of +37.6 T, counted as positive along the crystal's net spin moment.", "At Ru2 the calculation gives a contact hyperfine field of −36.2 T, counted as positive along the crystal's net spin moment.", "By Löwdin's projections, Ru1's d orbitals hold 5.88 electrons, and dxy + dx²−y² − (dxz + dyz)/2 − dz² is 0.00, with z along the axis of Vzz; Ru2's d orbitals hold 5.87 electrons, and dxy + dx²−y² − (dxz + dyz)/2 − dz² is 0.00, with z along the axis of Vzz. These counts move charge from anions to cations, so they compare only between sites with like neighbours, and to about 0.03 electron. A positive imbalance makes Vzz more positive, but uneven p orbitals, which aren't counted, often outweigh it.", "The remaining notes are on the crystal's structure and ground state.", "The crystal's relaxation began in space group C2/m with 12 atoms in the primitive cell, and didn't keep that symmetry.", "Without a U, the gap in r²SCAN of a compound with moments on an open d shell can be several times too narrow."]}, "run_times": {"this_property": ["r²SCAN single point with electric field gradients (12 atoms, 240 k-points, spin-polarised): 32 s on 16 vCPUs (AMD EPYC).", "r²SCAN single point (12 atoms, 240 k-points, spin-polarised): 33 s on 16 vCPUs (AMD EPYC).", "Together these used 17 vCPU-minutes."]}}